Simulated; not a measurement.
{"formula": "LiPdCl4", "space_group": "P-1", "property": "one free layer's structure and bands, and the energy to peel it off the crystal", "method": {"name": "r²SCAN+rVV10, with HSE06 for the gap that is marked so", "program": "dft", "known_error": "Layers with moments or a Hubbard U are all but untested against measurement, and in our tests of r²SCAN+rVV10 on others its exfoliation energies lay within the wide scatter of measurements for three crystals and 35% under the one measurement for a fourth, the gaps of 11 monolayers were on average a fifth narrower than tunnelling spectra give on a substrate (which itself narrows them), and the ionisation energies of three dichalcogenides were within 0.15 eV of the usual values on a substrate, so that with the narrow gaps their affinities came out 0.4 to 0.6 eV too large, while wide-gap BN's ionisation energy was 1.5 eV too small. Those tests were all without HSE06."}, "notes": ["The gap is called direct or indirect in the zone of the layer's magnetic cell.", "Here k is in the reciprocal vectors of the layer's cell.", "The layer's values leave out spin–orbit coupling.", "The free layer keeps the order of spins that it has within the crystal, and no other was tried.", "The shortest contact between the crystal's layers is Cl–Cl.", "The layer was relaxed with about 14 Å of vacuum between its images, keeping its symmetry, and wasn't tested for distortions or unstable vibrations. Its cell is converged to about 0.3% by its stress, with any steps made between relaxations in fixed cells.", "The space group and the ground state are the bulk crystal's, as are the sizes of the errors in the later notes, though their warnings about the method hold for the layer too.", "The remaining notes are on the crystal's structure and ground state.", "Without a U, the gap in r²SCAN+rVV10 of a compound with moments on an open d shell can be several times too narrow.", "r²SCAN+rVV10 can choose the wrong magnetic order, or give one to a crystal that really has none."], "caution": "Some of these results are doubtful; see the notes after them.", "values": {"exfoliation_energy_meV_per_Å2": 14.0, "exfoliation_energy_meV_per_atom": 52, "layer_band_gap_eV": 0.9, "layer_gap_is_direct": null, "layer_least_direct_gap_eV": 0.93, "layer_least_direct_gap_at": "k = (0.5, −0.5)", "layer_band_gap_hse06_eV": 1.96, "layer_ionisation_energy_eV": 7.28, "layer_electron_affinity_eV": 6.38, "layer_magnetic_order": "antiferromagnetic", "layer_thickness_between_outermost_nuclei_Å": 2.77, "layer_strain_when_freed_percent": {"least": -0.3, "greatest": 0.1}, "layer_spacing_in_the_crystal_Å": 5.66, "shortest_contact_between_layers_Å": 3.51}, "structure": {"free_layer": {"layer_group_in_its_standard_setting": "p-1", "cell": {"a": 7.06, "b": 12.532, "gamma": 90.5}, "columns": ["element", "x", "y", "height_Å", "moment_within_its_sphere_μB"], "atoms": [["Li", 0.0, 0.0, 0.0, 0.0], ["Li", 0.25, 0.75, 0.0, 0.0], ["Li", 0.5, 0.5, 0.0, 0.0], ["Li", 0.75, 0.25, 0.0, 0.0], ["Pd", 0.0, 0.5, 0.0, -0.54], ["Pd", 0.25, 0.25, 0.0, 0.54], ["Pd", 0.5, 0.0, 0.0, 0.54], ["Pd", 0.75, 0.75, 0.0, -0.54], ["Cl", 0.2342, 0.424, -1.386, 0.1], ["Cl", 0.4842, 0.174, -1.386, 0.17], ["Cl", 0.7342, 0.924, -1.386, -0.1], ["Cl", 0.9842, 0.674, -1.386, -0.17], ["Cl", 0.0155, 0.1726, -1.319, 0.0], ["Cl", 0.2655, 0.9225, -1.319, 0.0], ["Cl", 0.5155, 0.6725, -1.319, 0.0], ["Cl", 0.7655, 0.4225, -1.319, 0.0], ["Cl", 0.2345, 0.5775, 1.319, 0.0], ["Cl", 0.4845, 0.3275, 1.319, 0.0], ["Cl", 0.7345, 0.0775, 1.319, 0.0], ["Cl", 0.9845, 0.8275, 1.319, 0.0], ["Cl", 0.0158, 0.326, 1.386, -0.1], ["Cl", 0.2658, 0.076, 1.386, 0.17], ["Cl", 0.5158, 0.826, 1.386, 0.1], ["Cl", 0.7658, 0.576, 1.386, -0.17]], "relaxed_in": "r²SCAN+rVV10"}, "bulk_crystal": {"cell": {"a": 3.619, "b": 6.125, "c": 5.963, "alpha": 101.05, "beta": 104.42, "gamma": 91.13}, "sites": [["Li", "1a", 0, 0, 0], ["Pd", "1e", 0.5, 0.5, 0], ["Cl", "2i", 0.1375, 0.387, 0.2424], ["Cl", "2i", 0.3982, 0.1435, 0.7648]], "relaxed_in": "r²SCAN+rVV10", "starting_structure": "a calculated one from the Alexandria database"}}, "ground_state": {"method": "r²SCAN+rVV10", "program": "dft", "energy_above_hull_meV_per_atom": 20, "magnetic_order": "antiferromagnetic"}, "notes_on_the_results": {"notes": ["The layer's gap comes out indirect, with its valence top at k = (0.5, 0) and its conduction bottom at k = (0.5, −0.5), but by under 0.1 eV, too little for the method to settle.", "In HSE06, by the DFT code, at the same positions and without spin–orbit coupling, the layer's gap is 1.96 eV. The crystal's gap in HSE06 is 1.93 eV.", "The cell given is the layer's magnetic one, with 4 times the area of its chemical cell."]}, "run_times": {"this_property": ["r²SCAN+rVV10 single point, 11 runs (24 atoms, spin-polarised): from 14 s (15 k-points, cell with vacuum) to 26 s (105 k-points) on 16 vCPUs, summing to 3.8 min.", "r²SCAN+rVV10 relaxation in a fixed cell, 5 runs (24 atoms, 15 k-points, spin-polarised, cell with vacuum): from 17 s (4 steps) to 39 s (6 steps) on 16 vCPUs, summing to 2.0 min.", "r²SCAN+rVV10 single point with band energies, 2 runs (24 atoms, 15 k-points, spin-polarised, cell with vacuum): 78 s (bands at 56 k-points) and 2.0 min (bands at 82 k-points) on 16 vCPUs (AMD EPYC).", "HSE06 single point with band energies, 2 runs (24 atoms, spin-polarised): 31 s (18 k-points, bands at 8 k-points) and 40 s (4 k-points, bands at 2 k-points, cell with vacuum) on 32 vCPUs (AMD EPYC).", "Together these used 3.0 vCPU-hours."]}}